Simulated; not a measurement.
{"formula": "ZnCO3", "space_group": "R-3c", "property": "the elastic constants, and the bulk, shear and Young's moduli", "method": {"name": "small strains, starting from the crystal as relaxed in r²SCAN+D4", "program": "our DFT code", "run_in": "r²SCAN+D4", "as_run": ["Our DFT code strained the relaxed crystal, in r²SCAN+D4."], "by_quantity": ["bulk modulus: r²SCAN+D4, Hill's mean"], "in_general": "The cell is strained slightly along each independent direction, its atoms are relaxed, and the elastic constants are read from the stresses, in the ground state's own method and magnetic order. The moduli are Hill's means for a dense polycrystal at 0 K. They say how a perfect crystal gives at first, and nothing of when it yields or breaks. Our DFT code, VASP or ABINIT gives the forces and stresses, and our own scripts fit the constants to them. Outside our DFT code they also relax the atoms, and they correct VASP's stress for its cutoff."}, "notes": ["Our DFT code strained the relaxed crystal, in r²SCAN+D4."], "structure": {"cell": {"a": 4.641, "c": 14.885}, "sites": [["Zn", "6b", 0, 0, 0], ["C", "6a", 0, 0, 0.25], ["O", "18e", 0.2767, 0, 0.25]], "relaxed_in": "r²SCAN+D4", "starting_structure": "a measured one from the Crystallography Open Database"}, "values": {"bulk_modulus_in_GPa": 139, "shear_modulus_in_GPa": 60, "Young's_modulus_in_GPa": 157}, "notes_on_the_results": {"notes": ["Elastic constants in GPa (atoms relaxed under strains of about 1%, x along a and y in the plane of a and b): C₁₁ = 274, C₁₂ = 121, C₁₃ = 86.7, C₃₃ = 169, C₄₄ = 47.3, C₁₄ = 10.1.", "A polycrystal, by Hill's mean: bulk modulus 139 GPa, shear modulus 59.9 GPa, Young's modulus 157 GPa, Poisson's ratio 0.31.", "A scan of these strained cells with the program dftd4 found no sharp step in D4."]}, "run_times": {"this_calculation": ["Our DFT code, r²SCAN+D4 relaxation in a fixed cell for the elastic constants, 4 runs (10 atoms, 200 k-points): from 6 s (4 steps) to 17 s (5 steps) on 16 vCPUs, summing to 47 s.", "Our DFT code, r²SCAN+D4 relaxation in a fixed cell for the elastic constants (10 atoms, 200 k-points, 1 step): 10 s on 4 vCPUs (AMD EPYC).", "dftd4, D4 dispersion coefficients under strain (10 atoms): 1 s on 4 vCPUs (AMD EPYC).", "Together these used 13 vCPU-minutes."]}}